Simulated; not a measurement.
{"formula": "BaThBr6", "space_group": "Pmma", "property": "point defect", "of": {"defect": "interstitial Ba"}, "method": {"name": "HSE06 supercell at one k-point, with the atoms held where r²SCAN+rVV10 left them after a search in PBEsol, and corrected for its size", "program": "VASP 6.6.1, with our DFT code for the band gap and the permittivities, and pydefect 0.10.1 for the correction"}, "notes": ["Charges from +2 to 0 were calculated, in a supercell of 48 atoms whose images lie 10.5 Å apart. There, at one mean-value k-point, away from Γ, VASP relaxed six defect structures with PBEsol, and then, with r²SCAN+rVV10, the best at each charge that the defect held. A relaxation stops, often at its first step in the second functional, once it is predicted to gain under 4 meV more in the first or 8 meV in the second, and that gain is counted. One that runs out of steps may have up to 50 meV left. The size correction (after Kumagai and Oba) uses a static permittivity of 7.4 to 14.3 by axis.", "Only its likeliest places were calculated, so a lower one may have been missed. Only the nearest neighbours are listed, so longer bonds may be left out.", "The remaining notes are on the crystal's structure and ground state.", "The gap of a halide in r²SCAN+rVV10 is typically 25 to 35% too narrow, by our tests.", "With spin–orbit coupling a gap in r²SCAN+rVV10 is usually too narrow, so it needn't be nearer the real one than the gap without."], "caution": "Some of these results are doubtful; see the notes after them.", "structure": {"cell": {"a": 9.434, "b": 4.545, "c": 11.584}, "sites": [["Ba", "2e", 0.25, 0, 0.2472], ["Th", "2f", 0.25, 0.5, 0.7682], ["Br", "2e", 0.25, 0, 0.5899], ["Br", "2f", 0.25, 0.5, 0.0405], ["Br", "4i", 0.0717, 0, 0.8622], ["Br", "4j", 0.0366, 0.5, 0.3497]], "relaxed_in": "r²SCAN+rVV10", "starting_structure": "a calculated one from the Materials Project"}, "values": {"host_band_gap_eV": 4.0, "stable_charges": null, "transition_levels": [{"charges": "+2/+1", "above_valence_band_eV": null, "below_conduction_band_eV": null}, {"charges": "+1/0", "above_valence_band_eV": null, "below_conduction_band_eV": null}]}, "ground_state": {"method": "r²SCAN+rVV10", "program": "our DFT code", "energy_above_hull_meV_per_atom": 45, "magnetic_order": "none"}, "notes_on_the_results": {"notes": ["VASP then ran HSE06 on two of the defect's structures and on the perfect cell, with the atoms held. Those are the states that were stable in r²SCAN or might become so, and the hybrid hasn't tested any other charge. The valence-band top is the perfect cell's highest level, moved by r²SCAN's step from its k-point to the true top, and the gap of 4.0 eV is HSE06's by our DFT code. These values leave out spin–orbit coupling, which narrows the ground state's gap by 0.17 eV.", "As the Fermi level rises through the gap, the defect's charge seems to go from +2 to +1, then 0. (+2/+1) isn't settled: at a charge of +1, the study in r²SCAN, with self-interaction taken out, traps its electron, and the hybrid binds it less than that study does, and by under 0.6 eV if at all, on a structure from that study. (+1/0) isn't settled: at a charge of +1, the study in r²SCAN, with self-interaction taken out, traps its electron, and the hybrid binds it less than that study does, and by under 0.6 eV if at all, on a structure from that study. It isn't known whether the defect can turn negative.", "Counting from the valence-band top, the study from r²SCAN+rVV10's energies, in the same gap, has (+2/+1) at 3.03 eV; (+1/0) not settled. That study's energy at a charge of +1 isn't plain r²SCAN's, whose self-interaction tends to spread a carrier. The trapped electron's energy is taken from its orbital, as calculated in the same structure without that carrier.", "At a charge of +2, it has 6 Br at 3.03 to 3.09 Å.", "With self-interaction taken out, the study in r²SCAN traps an electron 0.97 eV from the conduction-band bottom, at a charge of +1. Methods can differ by half an eV or more on such a carrier, even on one structure.", "Much of the conduction-band bottom lies on Th, whose 5f levels r²SCAN+rVV10 misplaces, so the defect's levels are less sure than usual.", "These further numbers aren't settled. A state at a charge of +1 isn't counted, since a carrier is bound less than in r²SCAN with its self-interaction taken out. If it is counted, then by HSE06's own states, at +2 and +1, (+2/+1) lies 0.34 eV below the conduction-band bottom.", "HSE06 often makes so wide a gap too narrow, by a few tenths of an eV or, in the widest, by over 2 eV, so levels may lie further from one edge or both than is given, and one just inside the true gap may be missed."], "on_the_method": {"known_error": "This sort of defect wasn't checked systematically, but donors' levels deeper than 0.1 eV were 0.3 eV from measured ones on average, and anion vacancies' 0.5 eV."}}, "run_times": {"this_property": ["Our DFT code, r²SCAN single point, 2 runs (16 atoms): 12 s (20 k-points) and 25 s (84 k-points) on 4 vCPUs (AMD EPYC).", "Our DFT code, r²SCAN single point with band energies, 2 runs (16 atoms, 20 k-points): 8 s (bands at 26 k-points) and 18 s (bands at 55 k-points) on 16 vCPUs (AMD EPYC).", "Our DFT code, HSE06 single point with band energies (16 atoms, 20 k-points, bands at 2 k-points): 3.4 min on 16 vCPUs (Intel Xeon).", "Our DFT code, r²SCAN single point with band energies (16 atoms, 63 k-points, bands at 4 k-points): 12 s on 4 vCPUs (Intel Xeon).", "Our DFT code, r²SCAN DFPT Γ-point phonons, permittivity and Born charges with their ground state (16 atoms, 20 k-points, further k-points of its own for the field's response): 46 s on 16 vCPUs (Intel Xeon).", "pydefect, finite-size charge corrections, 16 runs: 2 to 4 s each on 4 vCPUs, summing to 39 s.", "Its runs, timed or not, include those on the perfect crystal, and the semilocal search for the defect's structures."]}}